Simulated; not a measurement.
{"formula": "CaRhZn2Ga", "space_group": "Imm2", "property": "optical response and colour of a metal", "method": {"name": "r²SCAN", "program": "dft", "known_error": "In our tests on 21 metals, its reflectance near 633 nm missed the measured one by 4 percentage points in the median, but by 19 to 28 in copper, TiN and AuAl₂, and in an earlier test by 38 in VN."}, "notes": ["The spectrum is that of independent particles, without local fields or spin–orbit coupling. The free electrons' damping isn't calculated, but taken as 0.1 eV. The transitions between bands are smeared by 0.1 eV, and their lifetimes, which would smooth peaks and dips, are left out.", "A reflectance is a flat surface's at normal incidence, and the colour is that of its mirror reflection in daylight. They and ε are means over polarisations. The film is free-standing and has that mean ε, and the sunlight is AM1.5G. The sphere is far smaller than the wavelength, and a value for a range is a mean over photon energy.", "The lowest plasmon is taken as the first energy at which ε₁ rises through zero with an ε₂ under 2, or under 5 if that zero is sharp. The strongest peak of energy loss can lie far higher. Over 8 eV ε₁ often grazes zero, so the plasmon can be many eV wide, and another zero could have counted. Its energy hasn't been tested against measurement."], "structure": {"cell": {"a": 3.895, "b": 4.122, "c": 11.147}, "sites": [["Ca", "2a", 0, 0, 0], ["Rh", "2b", 0, 0.5, 0.2541], ["Zn", "2a", 0, 0, 0.3887], ["Zn", "2b", 0, 0.5, 0.7483], ["Ga", "2a", 0, 0, 0.617]], "relaxed_in": "r²SCAN", "starting_structure": "a calculated one from the Alexandria database"}, "values": {"unscreened_plasma_energy_of_free_electrons_eV": 4.9, "least_unscreened_plasma_energy_over_polarisations_eV": 4.49, "polarisation_of_plasmon_and_onset": "along a", "lowest_plasmon_eV": 13.63, "interband_onset_eV": null, "reflectance_percent": {"450 nm": 51, "550 nm": 54, "633 nm": 62, "650 nm": 64}, "permittivity_at_633_nm": {"ε1": -7.7, "ε2": 11}, "interband_ε2": {"0.5 eV": 113, "0.75 eV": 52, "1 eV": 30, "1.25 eV": 22, "1.5 eV": 16, "2 eV": 11, "3 eV": 9.5, "5 eV": 4.7}, "plasmonic_quality_−ε1/ε2_at_633_nm": 0.68, "colour_CIELAB": {"L*": 79, "a*": 4, "b*": 5, "C*": 6}, "sunlight_absorbed_by_an_opaque_piece_percent": 34, "daylight_through_a_10_nm_film_percent": 37, "width_of_hyperbolic_range_eV": 0.0, "absorption_of_a_small_sphere_in_water_um2_per_um3": {"400 to 700 nm": 24, "700 to 1350 nm": 5.0}, "mean_interband_ε2_from_800_to_2500_nm": 40}, "ground_state": {"method": "r²SCAN", "program": "dft", "energy_above_hull_meV_per_atom": 87, "magnetic_order": "none"}, "notes_on_the_results": {"notes": ["The free electrons' plasma energy is 4.90 eV (5.2 along a, 5.0 along b and 4.5 along c). The plasmon is given for light polarised along a, where the crystal conducts best. That polarisation's ε₁ first rises through zero at 5.25 eV, but with an ε₂ of 4.1 that is too damped to count as a plasmon. With such a loss a zero counts only if its width is under a fifth of its energy, and this one's width is 4.92 eV. The lowest zero that is sharp, or has little loss, is the plasmon at 13.63 eV.", "Up to 8 eV, the mean ε₂ of the transitions between bands has a local peak of 5.7 at 5.7 eV. For light polarised along a, the ε₂ of the transitions between bands is already over 1 at 0.3 eV, the lowest energy that is looked at, so no onset is given. A clear window, in which it stays under 1 just above the plasmon, is looked for only where the plasmon lies under 5 eV.", "At 633 nm, by axis, ε is −11 + 12i along a, −6.2 + 9.7i along b and −5.9 + 13i along c. Depending on the polarisation, it reflects 69% along a, 59% along b and 58% along c, a contrast of 11 points.", "The absorption of a small sphere of it in water has no strong, clear peak between 0.5 and 5 eV, but rises to 83 μm² per μm³ by 5 eV. The sphere's plasmon needs ε₁ near −3.5 and a small ε₂.", "From 4.46 eV to 4.89 eV, ε₁ is negative for one polarisation and positive for another, and that is the widest of several such stretches. But to count as hyperbolic it has to be larger in size than ε₂ in both, and no such range is 0.05 eV wide. Within that stretch it comes nearest at 4.64 eV, where ε is −1.4 + 4.6i along a, 0.74 + 4.8i along b and −1.1 + 6.4i along c."]}, "run_times": {"this_property": ["r²SCAN single point with independent-particle optics (5 atoms, 720 k-points, 180-point k-mesh for the optics, 71 bands, k·p interpolation between the k-points): 53 s on 4 vCPUs (AMD EPYC)."]}}